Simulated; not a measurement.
{"formula": "Mg3ZrIr4", "space_group": "Im-3m", "property": "Mössbauer parameters", "of": {"nucleus": "193Ir"}, "method": {"name": "r²SCAN", "program": "dft", "known_error": "These runs use's own PAW data, which differ from the ground state's."}, "notes": ["Spin–orbit coupling is left out, which can move the gradients at and beside Ir. In our tests it moved some heavy elements' by next to nothing, and Bi's in Bi₂Se₃ by over half."], "structure": {"cell": {"a": 6.282}, "sites": [["Mg", "6b", 0, 0.5, 0.5], ["Zr", "2a", 0, 0, 0], ["Ir", "8c", 0.25, 0.25, 0.25]], "relaxed_in": "r²SCAN", "starting_structure": "a calculated one from the Alexandria database"}, "values": {"sites": {"Ir": {"isomer_shift_mm_per_s": 0.17, "quadrupole_splitting_mm_per_s": 1.76, "Vzz_1e21_V_per_m2": 11.4, "asymmetry": 0, "Vzz_axis": "along ⟨111⟩ (towards a neighbouring Zr)"}}}, "ground_state": {"method": "r²SCAN", "program": "dft", "energy_above_hull_meV_per_atom": 24, "magnetic_order": "none"}, "notes_on_the_results": {"notes": ["The parameters are for atoms at rest. Velocities are for the γ ray of 73 keV. The splitting has the sign of eQVzz, for the ground level's tabulated quadrupole moment Q of +751 mb (Stone, IAEA, INDC(NDS)-0833, 2021).", "By Löwdin's projections in the DFT code, Ir's d orbitals hold 8.40 electrons, and dxy + dx²−y² − (dxz + dyz)/2 − dz² is +0.20, with z along the axis of Vzz. These counts move charge from anions to cations, so they compare only between sites with like neighbours, and to about 0.03 electron. A positive imbalance makes Vzz more positive, but uneven p orbitals, which aren't counted, often outweigh it.", "The isomer shift is against Ir metal, from the density at the nucleus by a straight line that is fitted to the measured shifts of 7 sites. So few sites make the known error itself unsure, and five of them are complex ions, which we calculated in salts of our own choice.", "The remaining notes are on the crystal's structure and ground state.", "Another structure of this formula, one built by analogy with a form of Mg₃ZrCd₄, in space group P4/mmm, lies 17 meV per atom below the crystal."]}, "run_times": {"this_property": ["r²SCAN single point with electric field gradients (8 atoms, 15×15×15 k-mesh): 17 s on 4 vCPUs (Intel Xeon).", "r²SCAN single point with electric field gradients on a coarser k-mesh as a check (8 atoms, 12×12×12 k-mesh): 12 s on 4 vCPUs (Intel Xeon).", "r²SCAN single point (8 atoms, 9×9×9 k-mesh): 14 s on 4 vCPUs (Intel Xeon).", "Together these used 2.9 vCPU-minutes."]}}